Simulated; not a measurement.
{"formula": "C12H20N10O6Zn", "space_group": "P-1", "property": "band gap", "method": {"name": "HSE06, without phonons or spin–orbit coupling, but for the values that name the coupling", "program": "dft", "known_error": "In our tests on crystals of molecules or rare-gas atoms, HSE06's gap was 2 to 4.6 eV narrower than our G₀W₀'s and 3.8 narrower than one measured band gap, though 0.3 above one edge of absorption."}, "notes": ["Coordinates of k are in the reciprocal axes of the conventional cell."], "values": {"band_gap_eV": 4.62, "gap_type": "indirect, but nearly direct", "valence_top_at": "zone-boundary point k = (0.5, 0.5, 0.5)", "conduction_bottom_at": "zone-boundary point k = (0.5, 0.5, 0)", "least_direct_gap_eV": 4.63, "least_direct_gap_at": "zone-boundary point k = (0.5, 0, 0)", "band_gap_with_spin_orbit_eV": 4.62}, "structure": {"cell": {"a": 7.011, "b": 7.597, "c": 8.618, "alpha": 87.62, "beta": 88.69, "gamma": 81.66}, "sites": [["Zn", "1a", 0, 0, 0], ["C", "2i", 0.1348, 0.89, 0.6757], ["C", "2i", 0.1674, 0.6558, 0.8544], ["C", "2i", 0.1827, 0.7782, 0.5541], ["C", "2i", 0.2167, 0.5343, 0.7403], ["C", "2i", 0.2223, 0.5949, 0.5855], ["C", "2i", 0.2661, 0.4688, 0.4626], ["O", "2i", 0.164, 0.839, 0.1682], ["O", "2i", 0.2173, 0.1651, 0.975], ["O", "2i", 0.4856, 0.0986, 0.7495], ["N", "2i", 0.1244, 0.8312, 0.8239], ["N", "2i", 0.2366, 0.5046, 0.3106], ["N", "2i", 0.2932, 0.3516, 0.2424], ["N", "2i", 0.3392, 0.2973, 0.4879], ["N", "2i", 0.3547, 0.2285, 0.3485], ["H", "2i", 0.1021, 0.0327, 0.6552], ["H", "2i", 0.1584, 0.6115, 0.9751], ["H", "2i", 0.1658, 0.7151, 0.2083], ["H", "2i", 0.1895, 0.8336, 0.4368], ["H", "2i", 0.2428, 0.394, 0.7724], ["H", "2i", 0.255, 0.2362, 0.0585], ["H", "2i", 0.2957, 0.8634, 0.1869], ["H", "2i", 0.3272, 0.1325, 0.9034], ["H", "2i", 0.436, 0.1706, 0.6566], ["H", "2i", 0.4674, 0.0218, 0.2888]], "relaxed_in": "r²SCAN+rVV10", "starting_structure": "a measured one from the Crystallography Open Database"}, "ground_state": {"method": "r²SCAN+rVV10", "program": "dft", "energy_above_hull_meV_per_atom": 194, "band_gap_eV": 3.68, "magnetic_order": "none"}, "notes_on_the_results": {"notes": ["Spin–orbit coupling doesn't change the gap in r²SCAN on this structure, and so is taken not to change HSE06's."]}, "run_times": {"this_property": ["HSE06 single point with band energies (49 atoms, 12 k-points, bands at 6 k-points): 21 s on 16 vCPUs (Intel Xeon).", "r²SCAN single point, 2 runs (49 atoms): 15 s (24 k-points) and 25 s (90 k-points) on 16 vCPUs (Intel Xeon).", "r²SCAN single point with band energies, 2 runs (49 atoms, 24 k-points): 23 s (bands at 61 k-points) and 32 s (bands at 94 k-points) on 16 vCPUs (Intel Xeon).", "r²SCAN+SOC single point with band energies (49 atoms, 24 k-points, with a search for the band edges over many further k-points): 50 s on 16 vCPUs (Intel Xeon).", "Together these used 44 vCPU-minutes.", "Of these, the runs added for a study of the band edges with spin–orbit coupling (methods run: r²SCAN, r²SCAN+SOC) used 39 vCPU-minutes.", "A calculation may also rest on runs that weren't added for it."]}}